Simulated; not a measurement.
{"formula": "BaAu2BiP", "space_group": "P2_1/m", "property": "Bader charges", "method": {"name": "r²SCAN+rVV10, with Bader's analysis of the density", "program": "our DFT code", "known_error": "In our tests on over 100 crystals, our DFT code's and VASP's mean charges of an element differed by 0.01 e in the median, and by about 0.3 e at most, in perchlorates, where our DFT code's match a calculation with all the electrons."}, "notes": ["Sites are numbered by element in the order of the structure's list, and are given only where an element's atoms differ by 0.05 e or more.", "A Bader charge is not an oxidation state: in a salt it's usually smaller, and in an alloy it also counts how the atoms share the space.", "Our own script averages the atoms' charges, and gives any maximum of the density on a bond between two like atoms of a non-metal or metalloid to those atoms.", "Electrons between the atoms, as in an electride, count as an atom's unless the density has a maximum there.", "The values leave out spin–orbit coupling."], "caution": "The crystal's structure or ground state is in some doubt; see the notes after the results.", "values": {"mean_charges_e": {"Ba": 1.37, "Au": -0.48, "Bi": -0.03, "P": -0.37}, "charges_of_unlike_sites_e": {"Au1": -0.64, "Au2": -0.33}, "mean_basin_volumes_Å3": {"Ba": 26.3, "Au": 25.5, "Bi": 31.6, "P": 20.6}}, "structure": {"cell": {"a": 5.384, "b": 4.32, "c": 11.142, "beta": 92.5}, "sites": [["Ba", "2e", 0.1456, 0.25, 0.2828], ["Au", "2e", 0.4155, 0.25, 0.8195], ["Au", "2e", 0.6413, 0.25, 0.4577], ["Bi", "2e", 0.7663, 0.25, 1.0121], ["P", "2e", 0.24, 0.25, 0.6195]], "relaxed_in": "r²SCAN+rVV10", "starting_structure": "a calculated one from the Open Quantum Materials Database"}, "ground_state": {"method": "r²SCAN+rVV10", "program": "our DFT code", "energy_above_hull_meV_per_atom": 25, "magnetic_order": "none"}, "notes_on_the_results": {"notes": ["The remaining notes are on the crystal's structure and ground state.", "The crystal's relaxation moved far from the starting structure."]}, "run_times": {"this_property": ["Our DFT code, r²SCAN+rVV10 single point with Bader charges (10 atoms, 336 k-points): 18 s on 16 vCPUs (AMD EPYC)."]}}